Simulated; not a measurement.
{"formula": "MgAu", "space_group": "Pm-3m", "property": "surface energy and work function", "of": {"face": "(1 1 0)", "termination": "MgAu, with MgAu at 2.31 Å beneath it as cut"}, "method": {"name": "r²SCAN on a slab", "program": "dft", "known_error": "In our r²SCAN tests, work functions were 0.2 eV too low on average and up to 0.7 (37 faces of 16 crystals), and five elements' mean surface energies within 21% of measurement; compounds' are untested."}, "notes": ["The surface stress is rough: in our test on one face of a metal, it went from 0.8 to 1.9 N/m with the mesh and the thickness.", "The cut breaks 26.4 Mg–Au (2.83 Å), 13.2 Au–Au (3.27 Å) and 13.2 Mg–Mg (3.27 Å) bonds per nm², for the two new faces together.", "The slab is bare and stoichiometric. A learned potential (PET-OMat) chose its cut and starting positions, from which r²SCAN relaxed it. A reconstruction may have been missed, and no other thickness was tried.", "The values leave out spin–orbit coupling."], "caution": "The crystal's structure or ground state is in some doubt; see the notes after the results.", "values": {"surface_energy_J_per_m2": 0.92, "work_function_eV": 4.1, "tensile_surface_stress_averaged_over_directions_N_per_m": 1.5, "outer_atoms_move_out_from_slab_middle_A": {"Mg": 0.01, "Au": -0.11}}, "structure": {"cell": {"a": 3.271}, "sites": [["Mg", "1a", 0, 0, 0], ["Au", "1b", 0.5, 0.5, 0.5]], "relaxed_in": "r²SCAN", "starting_structure": "a measured one from the Crystallography Open Database", "slab": {"atoms": 14, "thickness_A": 16.2, "surface_cell": {"a": 3.27, "b": 4.63, "gamma": 90.0}}}, "ground_state": {"method": "r²SCAN", "program": "dft", "energy_above_hull_meV_per_atom": 0, "magnetic_order": "none"}, "notes_on_the_results": {"notes": ["The remaining notes are on the crystal's structure and ground state.", "Learned potentials relaxed some other structures of this formula and put them higher, and DFT didn't calculate them, so one may still be lower."]}, "run_times": {"this_property": ["The learned potential PET-OMat, first guess at the structure, which DFT may not use (2 atoms): 10 s on 4 vCPUs (AMD EPYC).", "The learned potential PET-OMat, screening and relaxations of candidate slabs, 3 runs (at most 112 atoms): from 17 s (1 face) to 37 s (7 faces) on 16 vCPUs (AMD EPYC), summing to 73 s.", "r²SCAN relaxation in a fixed cell, 5 runs (cell with vacuum): from 11 s (10 atoms, 144 k-points, 4 steps) to 34 s (32 atoms, 40 k-points, 4 steps) on 16 vCPUs (AMD EPYC), summing to 1.7 min.", "r²SCAN single point, 3 runs (cell with vacuum): from 17 s (14 atoms, 204 k-points) to 45 s (32 atoms, 84 k-points) on 16 vCPUs (AMD EPYC), summing to 89 s.", "r²SCAN single point, 7 runs: from 12 s (2 atoms, 5,780 k-points) to 45 s (4 atoms, 2,940 k-points) on 4 vCPUs (AMD EPYC), summing to 3.3 min.", "Together these used 84 vCPU-minutes.", "These runs were for 5 cuts of its faces together."]}}